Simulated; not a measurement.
{"formula": "InGa7As8", "space_group": "F-43m", "property": "thermal expansion", "method": {"name": "the quasi-harmonic approximation to first order (Grüneisen's relation), by finite displacements in r²SCAN", "program": "The DFT code for the forces and stresses, with our own scripts for the phonons and their sums", "known_error": "In our test of r²SCAN on 31 insulators without moments, mostly simple and all bonded in three dimensions, the mean coefficient near 300 K was typically 9% from the measured one, and nine in ten were within 20%."}, "notes": ["The phonons are frozen waves at 3 special wavevectors, in supercells of up to 64 atoms, with the crystal pulled and pushed by up to 0.8%.", "The modes and the stiffness are kept as at 0 K, so above 300 K a real crystal's coefficient usually rises further than these do.", "The full quasi-harmonic approximation, which lets the crystal soften as it swells and here, as a simplification, takes each frequency as a straight line in the strain, tends to overshoot in insulators.", "The listed modes are at the volume of 0 K, and their Grüneisen parameters are for pressure from all sides. A single mode's is less sure than a group's, above all at a low frequency.", "Left out are defects, melting and other changes of phase, and any anharmonicity beyond the modes' shift with strain.", "A mean coefficient is over the directions, and at one temperature unless a range is named. The bulk moduli are Reuss's bound. Those at 0 and 300 K are the static lattice's at those temperatures' volumes, so they have only the softening that comes from swelling. The modes are grouped by frequency, and their Grüneisen parameters are weighted by heat capacity. Those, the thermal pressures and any compliances are at the volume of 0 K with zero-point motion, and the mean coefficient is the thermal pressure over three times the modulus there.", "Wavevectors q are in the reciprocal axes of the conventional cell."], "structure": {"cell": {"a": 11.448}, "sites": [["In", "4a", 0, 0, 0], ["Ga", "4b", 0.5, 0.5, 0.5], ["Ga", "24g", 0.0001, 0.25, 0.25], ["As", "16e", 0.1298, 0.1298, 0.1298], ["As", "16e", 0.625, 0.625, 0.625]], "relaxed_in": "r²SCAN", "starting_structure": "an ordered model of a disordered alloy, made by putting other elements into a structure from the Materials Project or the Crystallography Open Database and relaxing it with the learned potential PET-OMat"}, "values": {"mean_linear_expansion_at_300_K_1e-6_per_K": 6.6, "mean_linear_expansion_by_temperature_1e-6_per_K": {"100 K": 3.1, "200 K": 5.8, "300 K": 6.6, "400 K": 6.9, "500 K": 7.0, "700 K": 7.1, "1000 K": 7.2, "1300 K": 7.2}, "mean_linear_expansion_from_300_to_1000_K_1e-6_per_K": 7.1, "fully_quasi_harmonic_expansion_at_300_K_1e-6_per_K": 6.7, "mean_gruneisen_parameter_at_300_K": 0.82, "mean_frequency_by_third_of_the_modes_cm-1": {"lowest": 79, "middle": 195, "highest": 252}, "gruneisen_parameter_by_third_of_the_modes": {"lowest": -0.1, "middle": 1.2, "highest": 1.4}, "part_of_mean_expansion_by_third_of_the_modes_1e-6_per_K": {"lowest": -0.2, "middle": 3.2, "highest": 3.6}, "thermal_pressure_at_300_K_MPa_per_K": 1.4, "zero_point_swelling_percent_of_volume": 0.37, "volume_at_300_K_Å3_per_atom": 23.61, "density_at_300_K_g_per_cm3": 5.28, "static_bulk_modulus_GPa": 70, "bulk_modulus_at_0_K_GPa": 69, "bulk_modulus_at_300_K_GPa": 68, "heat_capacity_at_constant_pressure_at_300_K_J_per_K_mol_atoms": 23.4, "specific_heat_at_300_K_J_per_g_K": 0.312, "calculated_wavevectors": [{"at": "q = (1/2, 0, 0)", "percent_of_zone": 25.0, "modes_as_cm-1_and_gruneisen_parameter": [[42, 0.3], [42, 0.3], [62, -0.7], [62, -0.7], [65, 1.2], [68, -0.7], [69, -0.6], [73, -0.1], [78, -0.5], [78, -0.5], [82, -0.1], [82, -0.1], [82, 0.0], [89, -0.1], [90, -0.3], [95, -0.3], [95, -0.3], [173, 0.87], [174, 0.88], [174, 0.88], [179, 1.08], [181, 1.06], [201, 1.37], [204, 1.28], [210, 1.1], [210, 1.1], [226, 1.51], [226, 1.51], [228, 1.48], [232, 1.43], [238, 1.69], [238, 1.69], [242, 1.58], [242, 1.58], [242, 1.61], [246, 1.39], [246, 1.39], [249, 1.19], [249, 1.51], [251, 1.54], [252, 1.51], [252, 1.39], [252, 1.39], [256, 1.26], [257, 1.37], [257, 1.37], [259, 1.41], [277, 1.1]]}, {"at": "q = (1/2, 1/2, 0)", "percent_of_zone": 50.0, "modes_as_cm-1_and_gruneisen_parameter": [[45, -0.2], [59, 0.3], [61, -0.7], [66, -0.5], [71, -0.1], [75, 0.1], [78, -0.4], [79, -0.1], [82, -0.6], [84, 0.0], [87, -0.2], [90, 0.0], [93, -0.2], [93, 0.7], [98, 0.4], [101, 0.2], [109, 0.1], [151, 1.0], [153, 1.1], [170, 1.16], [174, 1.15], [176, 0.95], [180, 0.94], [197, 1.17], [205, 1.31], [215, 1.52], [217, 1.47], [227, 1.36], [231, 1.36], [238, 1.64], [238, 1.55], [238, 1.68], [240, 1.47], [242, 1.52], [242, 1.58], [243, 1.39], [247, 1.47], [249, 1.5], [250, 1.43], [252, 1.36], [252, 1.31], [254, 1.43], [256, 1.34], [256, 1.44], [258, 1.46], [260, 1.29], [261, 1.33], [272, 1.14]]}, {"at": "W", "percent_of_zone": 25.0, "modes_as_cm-1_and_gruneisen_parameter": [[64, -0.2], [66, -0.3], [72, 0.0], [73, 0.0], [77, 0.1], [80, 0.1], [81, 0.1], [84, 0.3], [87, 0.1], [88, -0.1], [88, 0.0], [88, -0.2], [102, 0.1], [107, 0.2], [112, 0.2], [113, 0.2], [131, 1.2], [132, 1.1], [132, 1.1], [138, 1.2], [173, 1.13], [175, 1.15], [176, 1.1], [180, 1.1], [207, 1.39], [211, 1.44], [211, 1.35], [214, 1.36], [236, 1.53], [238, 1.57], [238, 1.67], [239, 1.49], [239, 1.51], [241, 1.5], [241, 1.57], [243, 1.35], [246, 1.43], [247, 1.51], [247, 1.58], [248, 1.51], [254, 1.47], [257, 1.21], [257, 1.49], [258, 1.49], [262, 1.15], [262, 1.39], [264, 1.23], [267, 1.21]]}]}, "ground_state": {"method": "r²SCAN", "program": "dft", "energy_above_hull_meV_per_atom": 14, "magnetic_order": "none"}, "notes_on_the_results": {"notes": ["As a check, a set that samples the zone more coarsely (2 special wavevectors, in supercells of up to 32 atoms) gives a mean coefficient of 6.5 × 10⁻⁶/K and a mean Grüneisen parameter of 0.82. Both sets were chosen by the learned potentials PET-OMAD and PET-MAD, which give 5.6 and 6.8 × 10⁻⁶/K for the mean coefficient, on structures that the potentials relaxed and DFT didn't.", "In the coarser set of wavevectors, the Grüneisen parameters of the groups of modes differ by up to 0.08, and their mean frequencies by up to 4%.", "Modes with a negative Grüneisen parameter cancel 7% of what the rest adds to the mean coefficient. In the coarser set that share is 9%.", "In DFT the crystal has no imaginary mode at the wavevectors that were calculated for these numbers, near the volume that zero-point motion gives it. It is stable throughout the zone in the learned potentials PET-OMAD, PET-MAD and PET-OMat, on structures that the potentials relaxed and DFT didn't.", "A separate calculation of its harmonic spectrum, by frozen waves, found no imaginary mode at its own wavevectors.", "The remaining notes are on the crystal's structure and ground state.", "At its size, the gap in r²SCAN is typically 20 to 40% too narrow, by our tests, and can be under half the real one."]}, "run_times": {"this_property": ["The learned potential PET-OMAD, relaxation, and quasi-harmonic phonons in supercells (16-atom unit cell): 42 s on 4 vCPUs (AMD EPYC).", "The learned potential PET-MAD, relaxation, and quasi-harmonic phonons in supercells (16-atom unit cell): 75 s on 4 vCPUs (AMD EPYC).", "The learned potential PET-OMat, relaxation, and quasi-harmonic phonons in supercells (16-atom unit cell): 93 s on 4 vCPUs (AMD EPYC).", "r²SCAN single point, 12 runs (16 atoms, 5×5×5 k-mesh): 25 to 32 s each on 4 vCPUs (AMD EPYC), summing to 5.6 min.", "r²SCAN single point, 96 runs: from 60 s (32 atoms, 72 k-points) to 4.5 min (64 atoms, 45 k-points) on 16 vCPUs (AMD EPYC), summing to 3.6 h.", "Together these used 59 vCPU-hours."]}}